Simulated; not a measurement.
{"formula": "HfZrO4", "space_group": "I4_1/a", "property": "electronic permittivity and Born charges", "method": {"name": "HSE06 perturbation theory, with the ions held, on the structure from r²SCAN", "program": "dft", "known_error": "In our tests of HSE06 on 19 crystals without moments, the electronic permittivity was typically 2% from the measured one, and at worst 35% too low."}, "notes": ["The indices and the reflectance, at normal incidence, hold well below the gap and above the vibrations, and the polarisability is by Clausius and Mossotti's relation. A single permittivity is a mean over directions, and the single index and the reflectance follow from the mean electronic permittivity. The principal indices are listed lowest first, and the birefringence is their spread.", "Tensors have x along a and y in the plane of a and b, and a Born tensor is that of the atom at its site's listed position, with a row for each direction of the field.", "The structure's stability wasn't tested in HSE06.", "The values leave out spin–orbit coupling.", "The remaining notes are on the crystal's structure and ground state.", "The gap in r²SCAN is typically 20 to 30% too narrow, by our tests."], "structure": {"origin_choice": 2, "cell": {"a": 5.076, "c": 10.43}, "sites": [["Hf", "4a", 0, 0.25, 0.125], ["Zr", "4b", 0, 0.25, 0.625], ["O", "16f", 0.2486, -0.0012, 0.7768]], "relaxed_in": "r²SCAN", "starting_structure": "a calculated one from the Materials Project"}, "values": {"electronic_permittivity": 4.52, "refractive_index": 2.13, "principal_refractive_indices": [2.06, 2.159, 2.159], "birefringence": 0.099, "reflectance_below_the_gap": 0.13, "electronic_polarisability_Å3_per_formula_unit": 8.66, "electronic_permittivity_tensor": [[4.66, 0, 0], [0, 4.66, 0], [0, 0, 4.24]], "born_charges_e": [{"site": "Hf", "mean": 5.26, "tensor": [[5.5, 0.03, 0], [-0.03, 5.5, 0], [0, 0, 4.76]]}, {"site": "Zr", "mean": 5.33, "tensor": [[5.54, -0.03, 0], [0.03, 5.54, 0], [0, 0, 4.9]]}, {"site": "O", "mean": -2.65, "tensor": [[-2.76, -0.71, -0.04], [-0.71, -2.76, 0], [-0.03, -0.03, -2.42]]}]}, "ground_state": {"method": "r²SCAN", "program": "dft", "energy_above_hull_meV_per_atom": 38, "magnetic_order": "none"}, "run_times": {"this_property": ["HSE06 single point (12 atoms, 16 k-points): 9 s on 16 vCPUs (AMD EPYC).", "HSE06 DFPT permittivity and Born charges with their ground state (12 atoms, 16 k-points): 1.8 min on 16 vCPUs (AMD EPYC).", "Together these used 30 vCPU-minutes."]}}